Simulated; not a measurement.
{"formula": "NdRuAsO", "space_group": "P4/nmm", "property": "plasma frequency and Fermi velocity", "method": {"name": "r²SCAN", "program": "Our DFT code and BoltzTraP2 26.3.1", "known_error": "In our tests on 28 metals, its plasma frequencies missed the measured ones by 13% in the median and were mostly too high, most of all in the magnets Fe and FeSn, at 1.7 and 2.6 times the measured."}, "notes": ["BoltzTraP2 interpolated the bands from 360 irreducible k-points. The sums over the Fermi surface are at 300 K, without spin–orbit coupling. The plasma frequency is Drude's, unscreened. All electrons are taken to have one mean free path λ, which isn't calculated. Correlations that make electrons heavier are left out.", "The remaining notes are on the crystal's structure and ground state.", "Nd is calculated as trivalent, with its 4f electrons held in the core, so their moment and levels are left out. Its PAW file is pslibrary's, regenerated with an added f projector that was set by agreement with VASP."], "values": {"plasma_frequency_eV": 2.67, "rms_fermi_velocity_1e5_m_per_s": 4.59, "resistivity_times_mean_free_path_1e-16_ohm_m2": 33.4, "lowest_plasma_frequency_eV": 0.35, "highest_plasma_frequency_eV": 3.26, "resistivity_times_mean_free_path_along_best_axis_1e-16_ohm_m2": 22.4, "resistivity_times_mean_free_path_along_worst_axis_1e-16_ohm_m2": null}, "structure": {"origin_choice": 2, "cell": {"a": 4.089, "c": 8.388}, "sites": [["Nd", "2c", 0.25, 0.25, 0.3624], ["Ru", "2a", 0.75, 0.25, 0], ["As", "2c", 0.25, 0.25, 0.8455], ["O", "2b", 0.75, 0.25, 0.5]], "relaxed_in": "r²SCAN", "starting_structure": "a calculated one from the Materials Project"}, "ground_state": {"method": "r²SCAN", "program": "our DFT code", "energy_above_hull_meV_per_atom": 0, "magnetic_order_without_4f_moments": "none"}, "notes_on_the_results": {"notes": ["The plasma frequency is 3.26 eV in the ab plane and 0.35 along c, with a root mean square of 2.67. On their own k-mesh, these sums have 0.23 states per eV and atom at the Fermi level.", "The resistivity times λ is 22.4 × 10⁻¹⁶ Ω m² in the ab plane and 2400 along c, with a harmonic mean of 33.4. A product of over 999 isn't given as a value, since it is only rough, and the k-mesh's noise can make it far too low."]}, "run_times": {"this_property": ["Our DFT code, r²SCAN single point with band energies, 2 runs (8 atoms, 294 k-points): 16 s (bands at 65 k-points) and 17 s (bands at 147 k-points) on 4 vCPUs (AMD EPYC).", "Our DFT code, r²SCAN single point with band energies, 3 runs (8 atoms, 294 k-points): from 9 s (bands at 360 k-points) to 13 s (bands at 320 k-points) on 16 vCPUs (AMD EPYC), summing to 34 s.", "BoltzTraP2, band interpolation and Boltzmann transport, 3 runs (8 atoms, 6 bands): from 4 s (360 irreducible k-points) to 5 s (147 irreducible k-points) on 4 vCPUs (AMD EPYC), summing to 14 s.", "Together these used 12 vCPU-minutes."]}}